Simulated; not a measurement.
{"formula": "Li2CuSn2", "space_group": "I4_1/amd", "property": "Seebeck coefficient against doping and temperature", "of": {"carriers": "electrons"}, "method": {"name": "Boltzmann equation at a constant relaxation time, on r²SCAN's bands with spin–orbit coupling", "program": "The DFT code and BoltzTraP2 26.3.1", "known_error": "In our tests on six undoped semimetals at 300 K, it had the wrong sign in four, and missed the measured coefficients by 9 to 177 μV/K. In later tests with the DFT code on ScAs and WSi₂, whose bands overlap by over 1 eV, it had the right signs, and missed their small coefficients by up to 7 μV/K. Our only test on a doped crystal whose bands overlap by over 0.1 eV in r²SCAN was Cu₃SbSe₄, which is really a semiconductor, and there it missed measured coefficients by up to 340 μV/K."}, "notes": ["Each mass is that of one parabolic band with as many electrons and the same conductivity or Seebeck coefficient. Those are of the electrons alone, and count the undoped crystal's own among them. The Seebeck mass is null where no such band was found.", "The values without an axis are for grains of all orientations side by side.", "While one sign of carrier conducts, the coefficient depends on how the relaxation time changes with energy, and not on its length. The second set of values has scattering in proportion to the density of states, which in doped crystals missed measurements by more, nearly always falling short, and sometimes had the wrong sign. Among undoped semimetals it had the measured sign in CoSi, NbP, NbAs, TaAs and ScAs, but on r²SCAN's bands not in Fe₂VAl.", "Doping only moves the Fermi level in the static crystal's bands, which is crude at 10²¹ per cm³. Phonon drag and polarons are left out, and whether the crystal can be so doped or so heated isn't calculated."], "caution": "Some of these results are doubtful; see the notes after them.", "values": {"seebeck_coefficient_microvolt_per_K": null}, "structure": {"origin_choice": 2, "cell": {"a": 4.422, "c": 19.245}, "sites": [["Li", "8e", 0, 0.25, 0.0487], ["Cu", "4a", 0, 0.75, 0.125], ["Sn", "8e", 0, 0.25, 0.1984]], "relaxed_in": "r²SCAN", "starting_structure": "a calculated one from the Materials Project"}, "ground_state": {"method": "r²SCAN", "program": "dft", "energy_above_hull_meV_per_atom": 0, "magnetic_order": "none"}, "notes_on_the_results": {"notes": ["The interpolation puts a band edge 58 meV beyond every calculated level, which is more than our check allows. So the figures are only a guide, and aren't counted as this crystal's values.", "The undoped crystal's own electrons and holes change the coefficient by 10 μV/K or more up to 10²¹ per cm³ at 300 K, up to 10²¹ at 600 K and up to 10²¹ at 900 K, and the second set's often at heavier doping and lower temperature too. Those values, of which some even have their sign reversed, hang on the overlap, and on giving electrons and holes the same relaxation time. r²SCAN can close a real gap.", "The bands have an overlap of 3.65 eV, against an overlap of 3.68 eV without spin–orbit coupling. A narrow gap or an overlap can change much with the method, and these results with it.", "Within 0.3 eV of their bottom, the conduction bands have minima at the zone-boundary point k = (0.5, 0.5, 0) (one valley). Here k is in the reciprocal axes of the conventional cell. Valleys with a barrier of under 15 meV between them count as one.", "BoltzTraP2 interpolated the bands from 696 k-points that symmetry leaves distinct, and misses further points in and around the overlap by about 11 meV.", "If the real crystal has a gap, even HSE06 may leave it too narrow or closed, since the structure was relaxed without one, which can move the bonds that set it.", "The undoped values hang on the overlap, and the coefficient above all on the assumption that electrons and holes have the same relaxation time. At 600 and 900 K the two sets disagree even in its sign, so the bands alone don't settle it.", "No doping that was calculated gives the coefficient the carriers' own sign, so they have no power factor."]}, "run_times": {"this_property": ["r²SCAN+SOC single point with band energies, 4 runs (10 atoms, 400 k-points): from 17 s (bands at 30 k-points) to 62 s (bands at 263 k-points) on 16 vCPUs (Intel Xeon), summing to 3.1 min.", "BoltzTraP2, band interpolation and Boltzmann transport (10 atoms, 17 bands, 696 irreducible k-points): 22 s on 4 vCPUs (Intel Xeon).", "BoltzTraP2, band interpolation and search for valleys (10 atoms, 17 bands, 696 irreducible k-points): 13 s on 4 vCPUs (Intel Xeon).", "Together these used 52 vCPU-minutes."]}}